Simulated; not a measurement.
{"formula": "CaCu3Ti4O12", "space_group": "Im-3", "property": "altermagnetism and spin splitting", "method": {"name": "r²SCAN", "program": "dft", "known_error": "Its classing of a given order agreed with a second analysis for all 137 antiferromagnets in our tests, so it is as sure as the calculated order and structure."}, "notes": ["In the calculated order, spins are opposed in all of the Cu–Cu pairs at 3.69 Å and in none at 5.22 Å. The real crystal's pattern can be another.", "The remaining notes are on the crystal's structure and ground state.", "r²SCAN can choose the wrong magnetic order, or give one to a crystal that really has none."], "caution": "The crystal's structure or ground state is in some doubt; see the notes after the results.", "values": {"is_altermagnet": false, "largest_spin_moment_within_a_sphere_μB": 0.64}, "measured": ["Measured: ordered moment 1 μB (perovskite-like, powder, for Cu, neutron diffraction).", "Measured: ordered moment 0.796 μB (for Cu, 2 K, four-circle neutron diffraction)."], "structure": {"cell": {"a": 7.387}, "sites": [["Ca", "2a", 0, 0, 0], ["Cu", "6b", 0, 0.5, 0.5], ["Ti", "8c", 0.25, 0.25, 0.25], ["O", "24g", 0, 0.1777, 0.3032]], "relaxed_in": "r²SCAN", "starting_structure": "a measured one from the Crystallography Open Database"}, "ground_state": {"method": "r²SCAN", "program": "dft", "energy_above_hull_meV_per_atom": 11, "magnetic_order": "antiferromagnetic"}, "notes_on_the_results": {"notes": ["It isn't an altermagnet, since a translation takes one spin's atoms to the other's, which makes the two spins' bands the same at every k-point. None of the orders that were searched is one.", "The remaining notes are on the crystal's structure and ground state.", "Without a U, the gap in r²SCAN of a compound with moments on an open d shell can be several times too narrow."]}}